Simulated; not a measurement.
{"formula": "YbOs2Al10", "space_group": "Cmcm", "property": "Bader charges", "method": {"name": "r²SCAN, with Bader's analysis of the density", "program": "our DFT code", "known_error": "In our tests on over 100 crystals, our DFT code's and VASP's mean charges of an element differed by 0.01 e in the median, and by about 0.3 e at most, in perchlorates, where our DFT code's match a calculation with all the electrons."}, "notes": ["Sites are numbered by element in the order of the structure's list, and are given only where an element's atoms differ by 0.05 e or more.", "A Bader charge is not an oxidation state: in a salt it's usually smaller, and in an alloy it also counts how the atoms share the space.", "Our own script averages the atoms' charges, and gives any maximum of the density on a bond between two like atoms of a non-metal or metalloid to those atoms.", "Electrons between the atoms, as in an electride, count as an atom's unless the density has a maximum there.", "The values leave out spin–orbit coupling.", "The remaining notes are on the crystal's structure and ground state.", "r²SCAN binds trivalent Yb too weakly, by about 0.6 eV for each Yb atom beyond its usual error, and divalent YbCl₂ by 0.4, in our tests against measurement. It also puts Yb's filled 4f levels too high, which narrows the gap of a compound of divalent Yb or closes it."], "caution": "The crystal's structure or ground state is in some doubt; see the notes after the results.", "structure": {"cell": {"a": 9.055, "b": 10.203, "c": 9.074}, "sites": [["Yb", "4c", 0, 0.1247, 0.25], ["Os", "8d", 0.25, 0.25, 0], ["Al", "8e", 0.2236, 0, 0], ["Al", "8f", 0, 0.1565, 0.5999], ["Al", "8f", 0, 0.3763, 0.0473], ["Al", "8g", 0.1518, 0.6303, 0.25], ["Al", "8g", 0.2234, 0.3644, 0.25]], "relaxed_in": "r²SCAN", "starting_structure": "a measured one from the Crystallography Open Database"}, "values": {"mean_charges_e": {"Yb": 1.36, "Os": -6.32, "Al": 1.13}, "charges_of_unlike_sites_e": {"Al1": 1.48, "Al2": 1.02, "Al3": 1.1, "Al4": 0.9, "Al5": 1.15}, "mean_basin_volumes_Å3": {"Yb": 15.8, "Os": 42.6, "Al": 10.9}}, "ground_state": {"method": "r²SCAN", "program": "our DFT code", "energy_above_hull_meV_per_atom": 0, "magnetic_order": "none"}, "notes_on_the_results": {"notes": ["The remaining notes are on the crystal's structure and ground state.", "Spin–orbit coupling takes the ground state's density of states at the Fermi level from 0.44 to 0.63 per eV per atom. So large a change may come from a sharp peak, and is then unreliable."]}, "run_times": {"this_property": ["Our DFT code, r²SCAN single point with Bader charges (26 atoms, 240 k-points): 54 s on 16 vCPUs (AMD EPYC)."]}}